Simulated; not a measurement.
{"formula": "PbBi2S4", "space_group": "Pnma", "property": "the elastic constants, and the bulk, shear and Young's moduli", "method": {"name": "small strains, starting from the crystal as relaxed in vdW-DF-cx", "program": "VASP 6.6.1", "run_in": "vdW-DF-cx", "as_run": ["VASP strained the relaxed crystal, in vdW-DF-cx."], "in_general": "The cell is strained slightly along each independent direction, its atoms are relaxed, and the elastic constants are read from the stresses, in the ground state's own method and magnetic order. The moduli are Hill's means for a dense polycrystal at 0 K. They say how a perfect crystal gives at first, and nothing of when it yields or breaks. Our DFT code, VASP or ABINIT gives the forces and stresses, and our own scripts fit the constants to them. Outside our DFT code they also relax the atoms, and they correct VASP's stress for its cutoff."}, "notes": ["VASP strained the relaxed crystal, in vdW-DF-cx."], "structure": {"cell": {"a": 11.641, "b": 4.065, "c": 14.493}, "sites": [["Pb", "4c", 0.2517, 0.25, 0.1525], ["Bi", "4c", 0.065, 0.25, 0.8913], ["Bi", "4c", 0.1062, 0.25, 0.4045], ["S", "4c", 0.0167, 0.25, 0.2148], ["S", "4c", 0.054, 0.25, 0.5925], ["S", "4c", 0.263, 0.25, 0.8002], ["S", "4c", 0.3337, 0.25, 0.5129]], "relaxed_in": "vdW-DF-cx", "starting_structure": "a measured one from the Crystallography Open Database"}, "values": {"bulk_modulus_in_GPa": 57, "shear_modulus_in_GPa": 28, "Young's_modulus_in_GPa": 73}, "notes_on_the_results": {"notes": ["Elastic constants in GPa (atoms relaxed under strains of about 1%, x along a and y in the plane of a and b): C₁₁ = 88.9, C₁₂ = 38.2, C₁₃ = 35.2, C₂₂ = 95.4, C₂₃ = 47.5, C₃₃ = 89.6, C₄₄ = 39.1, C₅₅ = 25.8, C₆₆ = 27.8.", "A polycrystal, by Hill's mean: bulk modulus 57.1 GPa, shear modulus 28.3 GPa, Young's modulus 72.8 GPa, Poisson's ratio 0.29."]}, "run_times": {"this_calculation": ["The learned potential PET-OMat, finite-difference Hessian to precondition DFT's relaxation, 7 runs (28 atoms): 9 to 12 s each on 4 vCPUs (Intel Xeon), summing to 78 s.", "VASP, vdW-DF-cx relaxation in a fixed cell for the elastic constants, 7 runs (28 atoms, 32 k-points): from 8.6 min to 30 min (both of those: 3 steps) on 32 vCPUs (AMD EPYC), summing to 1.7 h.", "Together these used 55 vCPU-hours."]}}